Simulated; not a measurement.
{"material": "Nb₂Se₃ on ZnO(10-10)", "family": "contacts to zinc oxide and gallium oxide", "design": {"semiconductor": "ZnO", "face": "(10-10)", "contact": "Nb2Se3"}, "name": "Nb₂Se₃ on ZnO(10-10)", "semiconductor": "ZnO", "semiconductor_face": "(10-10)", "contact": "Nb2Se3", "contact_structure": "relaxed from COD 2107255", "contact_space_group": "P2_1/m", "spin": "none, so any magnetic order is left out", "terminating_element": null, "segregated_element": null, "method": "Periodic cells of alternating semiconductor and contact, each with two interfaces and its own orientation of the contact, which takes the strain. The learned potential PET-MAD chose each cell's endings and arrangement. Our DFT code then relaxed all but the semiconductor's middle in r²SCAN (PAW, 480 eV). A barrier joins r²SCAN's Fermi level to the bulk's HSE06 band edges through the electrostatic potential in that middle, with spin–orbit coupling in the valence edge. It and the interface energy are means of the cell's two interfaces. The interface energy is against the bulk semiconductor and the strained contact, whose strain energy is the learned potential's, at the chemical potentials given, which are in the middle of any range that is left free, and against the pure element for any added atoms. That with no reservoir has each cell at the potentials that favour it least, of those that the two crystals allow. A relaxation has settled once its forces are under 0.12 eV/Å and the next step promises under 0.03 eV, or once they are under 0.35 eV/Å and two steps have gained under 0.03 eV.", "check_against_measurements": {"summary": "This method failed its comparison with measurements on such contacts. Against published electron barriers of 28 contacts on ZnO and β-Ga₂O₃, it was 0.57 eV off (root mean square), and 0.28 eV too low on average. The difference between two contacts was 0.75 eV off, which is worse than the 0.25 eV of predicting none, as it makes barriers vary with the metal far more than measured ones do. Compounds and interface energies are unchecked. That comparison came before the search was made to favour stoichiometric faces, and a rerun of most of its cases was still worse than predicting none. The calculated gaps of ZnO and β-Ga₂O₃ are only 2.50 and 4.19 eV, against a measured 3.35 (as quoted in Allen's thesis, University of Canterbury, 2008) and 4.88 (as quoted by Mock et al., Physical Review B 96, 245205, 2017), so hole barriers are probably too low. So these values are this method's, and aren't known to be a real contact's.", "properties": {}}, "notes": ["with one cell, the barrier is that of the arrangement found, and another search could give a different one", "every interface is clean and at 0 K; the search lets the outer 3 to 4 Å of each crystal mix, which for a reactive metal can take up most or all of the contact, as that may be only 11 Å thick", "the search is short and can miss the lowest arrangement, and the barriers have no image lowering or band bending", "the k-mesh is shifted to leave out the zone's centre, so states at a band's very edge aren't sampled; a negative barrier means that the Fermi level lies in the band, and its size is rough", "VASP supplied the band edges' small steps from the k-mesh to the true extrema, and the spin–orbit shift", "in choosing the cells, any more or less O than a stoichiometric face has was priced at whichever end of the semiconductor's range of chemical potentials favours it least"], "caution": "Some of these results are doubtful; see the notes after them.", "electron_barrier_eV": -0.03, "hole_barrier_eV": 2.53, "hse06_band_gap_eV": 2.5, "interface_energy_J_per_m2": 1.16, "interface_energy_with_no_reservoir_J_per_m2": 1.59, "values_are": "means over the cells", "cells_without_a_result": 0, "barrier_standard_error_eV": 0.27, "barrier_standard_error_is": "from the 0.27 eV by which such a contact's cells usually scatter", "chemical_potentials_against_the_elements_eV": {"Zn": -1.64, "O": -1.64, "Nb": -1.25, "Se": -0.83}, "cells": [{"contact_face": "(001)", "contact_strains_percent": [0.4, -1.9], "area_angstrom2": 67.7, "formula": "Nb23O70Se34Zn68", "electron_barrier_eV": -0.03, "hole_barrier_eV": 2.53, "interface_energy_J_per_m2": 1.16, "k_mesh": [4, 4, 1], "largest_force_eV_per_angstrom": 0.154, "relaxation_settled": true, "thickest_mixed_layer_angstrom": 1.3, "contact_atoms": 57, "contact_atoms_over_3.6_angstrom_from_the_semiconductors": 38, "structure_from_the_learned_potential": {"lattice_angstrom": [[6.478, 0.0, 0.0], [0.0, 10.451, 0.0], [-1.766, 5.231, 42.097]], "species": ["Se", "Se", "Se", "Se", "Se", "Se", "Nb", "Nb", "O", "O", "Se", "Zn", "O", "O", "Zn", "O", "Zn", "Zn", "O", "Zn", "O", "Zn", "Zn", "O", "O", "Zn", "O", "O", "O", "Zn", "O", "Zn", "Zn", "Zn", "O", "O", "Zn", "Zn", "Zn", "O", "Zn", "O", "O", "O", "O", "O", "Zn", "Zn", "Zn", "Zn", "Zn", "O", "Zn", "O", "Zn", "O", "Zn", "O", "Zn", "O", "Zn", "O", "Zn", "O", "Zn", "O", "Zn", "O", "Zn", "O", "Zn", "O", "Zn", "O", "Zn", "O", "Zn", "O", "Zn", "O", "Zn", "O", "Zn", "O", "Zn", "O", "Zn", "O", "Zn", "O", "Zn", "O", "Zn", "O", "Zn", "O", "Zn", "O", "Zn", "O", "Zn", "O", "Zn", "O", "Zn", "O", "Zn", "O", "Zn", "O", "Zn", "O", "Zn", "O", "Zn", "Zn", "Zn", "Zn", "O", "O", "O", "O", "Zn", "Zn", "Zn", "O", "O", "Zn", "O", "O", "O", "Zn", "Zn", "O", "O", "Zn", "O", "Zn", "Zn", "Zn", "O", "Zn", "O", "Zn", "O", "O", "Nb", "Se", "Nb", "Se", "Nb", "Se", "Se", "O", "Se", "Nb", "Nb", "Nb", "Nb", "Nb", "Nb", "Se", "Se", "Se", "Se", "Se", "Se", "Se", "Se", "Se", "Se", "Nb", "Nb", "Nb", "Se", "Se", "Se", "Se", "Se", "Se", "Nb", "Nb", "Nb", "Se", "Se", "Se", "Se", "Se", "Se", "Nb", "Nb", "Nb", "Nb", "Nb", "Nb"], "cartesian_positions_angstrom": [[5.524, 4.751, -15.545], [5.517, 1.243, -15.445], [5.372, 8.25, -15.506], [2.268, 9.919, -14.93], [2.187, 6.466, -14.911], [2.365, 2.942, -14.802], [0.054, 10.085, -13.493], [0.007, 5.34, -13.14], [6.423, 3.531, -12.753], [0.127, 8.437, -12.728], [4.21, 0.387, -12.444], [1.662, 2.53, -12.326], [0.992, 0.677, -12.218], [5.074, 5.916, -12.144], [4.427, 7.887, -12.074], [1.441, 5.823, -12.07], [2.073, 7.806, -12.093], [4.996, 2.503, -11.988], [1.688, 3.124, -10.451], [1.535, 10.394, -10.28], [4.862, 3.261, -10.25], [1.639, 5.102, -10.22], [4.87, 5.236, -10.198], [1.632, 8.451, -10.231], [4.873, 8.362, -10.17], [4.787, 10.318, -10.129], [3.229, 5.808, -9.36], [6.416, 0.606, -9.35], [0.04, 5.78, -9.333], [0.053, 2.578, -9.358], [3.134, 0.584, -9.32], [3.242, 2.548, -9.331], [0.043, 7.774, -9.318], [3.217, 7.803, -9.263], [0.019, 3.213, -7.518], [3.237, 3.22, -7.505], [3.242, 5.199, -7.44], [6.464, 10.418, -7.444], [0.008, 5.195, -7.429], [0.009, 8.442, -7.468], [3.204, 10.42, -7.419], [3.237, 8.445, -7.431], [4.862, 5.836, -6.547], [4.84, 0.621, -6.552], [1.627, 5.836, -6.539], [1.59, 0.624, -6.532], [4.868, 2.599, -6.548], [1.625, 2.598, -6.527], [4.871, 7.821, -6.518], [1.612, 7.818, -6.505], [4.858, 0.005, -4.657], [4.86, 8.476, -4.674], [4.858, 5.225, -4.651], [4.86, 3.244, -4.698], [1.618, 0.002, -4.646], [1.619, 8.476, -4.667], [1.62, 5.227, -4.646], [1.62, 3.248, -4.686], [3.239, 7.846, -3.74], [3.239, 5.866, -3.74], [3.239, 2.62, -3.74], [3.239, 0.64, -3.74], [6.478, 7.846, -3.74], [6.478, 5.866, -3.74], [6.478, 2.62, -3.74], [6.478, 0.64, -3.74], [6.478, 0.008, -1.87], [6.478, 8.479, -1.87], [6.478, 5.233, -1.87], [6.478, 3.253, -1.87], [3.239, 0.008, -1.87], [3.239, 8.479, -1.87], [3.239, 5.233, -1.87], [3.239, 3.253, -1.87], [4.858, 7.846, -0.935], [4.858, 5.866, -0.935], [4.858, 2.62, -0.935], [4.858, 0.64, -0.935], [1.619, 7.846, -0.935], [1.619, 5.866, -0.935], [1.619, 2.62, -0.935], [1.619, 0.64, -0.935], [1.619, 0.008, 0.935], [1.619, 8.479, 0.935], [1.619, 5.233, 0.935], [1.619, 3.253, 0.935], [4.858, 0.008, 0.935], [4.858, 8.479, 0.935], [4.858, 5.233, 0.935], [4.858, 3.253, 0.935], [6.478, 7.846, 1.87], [6.478, 5.866, 1.87], [6.478, 2.62, 1.87], [6.478, 0.64, 1.87], [3.239, 7.846, 1.87], [3.239, 5.866, 1.87], [3.239, 2.62, 1.87], [3.239, 0.64, 1.87], [3.239, 0.008, 3.74], [3.239, 8.479, 3.74], [3.239, 5.233, 3.74], [3.239, 3.253, 3.74], [6.478, 0.008, 3.74], [6.478, 8.479, 3.74], [6.478, 5.233, 3.74], [6.478, 3.253, 3.74], [1.628, 7.843, 4.651], [1.62, 5.861, 4.697], [1.625, 2.611, 4.64], [1.623, 0.63, 4.705], [4.852, 7.834, 4.629], [4.857, 5.856, 4.681], [4.852, 2.608, 4.633], [4.856, 0.632, 4.688], [4.836, 10.444, 6.542], [1.648, 10.445, 6.562], [4.835, 5.206, 6.527], [1.63, 5.23, 6.556], [1.669, 8.463, 6.547], [4.811, 3.229, 6.517], [4.83, 8.471, 6.501], [1.648, 3.246, 6.525], [-0.008, 7.794, 7.301], [6.47, 2.589, 7.316], [3.275, 7.838, 7.489], [6.467, 0.619, 7.464], [3.259, 0.604, 7.59], [3.227, 2.58, 7.46], [6.45, 5.83, 7.472], [3.257, 5.853, 7.536], [-0.039, 8.428, 9.143], [0.073, 10.393, 9.296], [3.193, 10.451, 9.481], [3.327, 8.461, 9.445], [6.436, 3.268, 9.154], [6.503, 5.228, 9.343], [3.204, 3.243, 9.395], [3.162, 5.23, 9.386], [4.969, 7.851, 10.332], [1.522, 2.572, 10.133], [1.571, 0.68, 10.257], [4.86, 2.644, 10.135], [1.583, 5.875, 10.23], [1.613, 7.753, 10.047], [4.902, 0.642, 10.488], [4.804, 5.806, 10.54], [5.654, 10.947, 12.354], [0.325, 8.753, 11.994], [5.038, 8.109, 13.677], [-0.182, 3.191, 12.087], [4.615, 5.288, 12.491], [2.834, 6.601, 13.776], [3.831, 10.399, 14.071], [5.818, 6.166, 13.641], [3.134, 3.348, 13.293], [3.171, 11.549, 16.328], [3.116, 4.583, 15.717], [3.174, 8.256, 15.846], [5.293, 2.641, 14.472], [5.682, 6.113, 15.787], [5.591, 10.053, 16.125], [0.78, 11.389, 14.464], [0.597, 8.211, 15.152], [0.675, 4.209, 15.17], [1.982, 2.919, 17.695], [1.801, 6.399, 17.442], [1.479, 9.981, 17.603], [5.426, 12.577, 16.934], [4.769, 4.764, 17.74], [4.993, 7.872, 17.578], [4.485, 10.511, 18.422], [2.484, 11.468, 19.643], [2.684, 4.781, 19.494], [2.855, 8.472, 19.264], [0.26, 11.754, 20.737], [0.324, 4.756, 20.404], [0.552, 8.145, 20.486], [3.875, 2.912, 20.74], [3.958, 6.551, 20.76], [3.88, 9.9, 21.176], [1.659, 3.222, 21.928], [1.733, 6.26, 21.908], [1.545, 9.925, 21.944], [5.833, 3.039, 23.433], [5.925, 6.473, 23.49], [5.866, 9.949, 23.601], [2.548, 11.72, 23.821], [2.662, 4.733, 23.829], [2.636, 8.173, 23.856], [5.204, 11.83, 25.255], [5.207, 4.722, 25.267], [5.334, 8.142, 25.342], [1.073, 2.981, 25.359], [1.168, 6.479, 25.424], [1.153, 9.922, 25.454]]}, "structure_relaxed_in_r2scan": {"lattice_angstrom": [[6.478, 0.0, 0.0], [0.0, 10.451, 0.0], [-1.284, 5.286, 42.139]], "species": ["Se", "Se", "Se", "Se", "Se", "Se", "Nb", "Nb", "O", "O", "Se", "Zn", "O", "O", "Zn", "O", "Zn", "Zn", "O", "Zn", "O", "Zn", "Zn", "O", "O", "Zn", "O", "O", "O", "Zn", "O", "Zn", "Zn", "Zn", "O", "O", "Zn", "Zn", "Zn", "O", "Zn", "O", "O", "O", "O", "O", "Zn", "Zn", "Zn", "Zn", "Zn", "O", "Zn", "O", "Zn", "O", "Zn", "O", "Zn", "O", "Zn", "O", "Zn", "O", "Zn", "O", "Zn", "O", "Zn", "O", "Zn", "O", "Zn", "O", "Zn", "O", "Zn", "O", "Zn", "O", "Zn", "O", "Zn", "O", "Zn", "O", "Zn", "O", "Zn", "O", "Zn", "O", "Zn", "O", "Zn", "O", "Zn", "O", "Zn", "O", "Zn", "O", "Zn", "O", "Zn", "O", "Zn", "O", "Zn", "O", "Zn", "O", "Zn", "O", "Zn", "Zn", "Zn", "Zn", "O", "O", "O", "O", "Zn", "Zn", "Zn", "O", "O", "Zn", "O", "O", "O", "Zn", "Zn", "O", "O", "Zn", "O", "Zn", "Zn", "Zn", "O", "Zn", "O", "Zn", "O", "O", "Nb", "Se", "Nb", "Se", "Nb", "Se", "Se", "O", "Se", "Nb", "Nb", "Nb", "Nb", "Nb", "Nb", "Se", "Se", "Se", "Se", "Se", "Se", "Se", "Se", "Se", "Se", "Nb", "Nb", "Nb", "Se", "Se", "Se", "Se", "Se", "Se", "Nb", "Nb", "Nb", "Se", "Se", "Se", "Se", "Se", "Se", "Nb", "Nb", "Nb", "Nb", "Nb", "Nb"], "cartesian_positions_angstrom": [[5.406, 4.816, -15.489], [5.449, 1.302, -15.425], [5.307, 8.326, -15.462], [2.26, 10.003, -14.907], [2.136, 6.56, -14.887], [2.298, 3.042, -14.816], [0.058, 10.139, -13.537], [0.015, 5.505, -13.157], [6.461, 3.705, -12.716], [0.098, 8.489, -12.745], [4.196, 0.532, -12.423], [1.666, 2.6, -12.371], [0.965, 0.766, -12.218], [5.067, 6.024, -12.138], [4.448, 8.012, -12.093], [1.443, 5.938, -12.036], [2.079, 7.91, -12.095], [5.042, 2.633, -12.012], [1.698, 3.194, -10.455], [1.535, 10.498, -10.353], [4.878, 3.36, -10.242], [1.648, 5.172, -10.244], [4.877, 5.336, -10.228], [1.619, 8.554, -10.209], [4.883, 8.453, -10.138], [4.79, 10.407, -10.151], [3.233, 5.876, -9.344], [6.422, 0.687, -9.337], [0.049, 5.847, -9.314], [0.066, 2.653, -9.38], [3.125, 0.658, -9.31], [3.26, 2.615, -9.362], [0.049, 7.842, -9.327], [3.213, 7.882, -9.302], [0.025, 3.255, -7.507], [3.241, 3.263, -7.499], [3.245, 5.243, -7.463], [6.469, 10.461, -7.476], [0.01, 5.237, -7.445], [0.009, 8.486, -7.439], [3.199, 10.46, -7.452], [3.234, 8.483, -7.423], [4.863, 5.867, -6.536], [4.839, 0.647, -6.55], [1.631, 5.864, -6.527], [1.591, 0.652, -6.52], [4.87, 2.624, -6.568], [1.632, 2.624, -6.542], [4.866, 7.856, -6.532], [1.615, 7.848, -6.515], [4.858, 0.013, -4.679], [4.859, 8.483, -4.66], [4.857, 5.23, -4.667], [4.86, 3.248, -4.69], [1.617, 0.007, -4.662], [1.62, 8.481, -4.651], [1.62, 5.232, -4.662], [1.62, 3.253, -4.674], [3.239, 7.846, -3.74], [3.239, 5.866, -3.74], [3.239, 2.62, -3.74], [3.239, 0.64, -3.74], [6.478, 7.846, -3.74], [6.478, 5.866, -3.74], [6.478, 2.62, -3.74], [6.478, 0.64, -3.74], [6.478, 0.008, -1.87], [6.478, 8.479, -1.87], [6.478, 5.233, -1.87], [6.478, 3.253, -1.87], [3.239, 0.008, -1.87], [3.239, 8.479, -1.87], [3.239, 5.233, -1.87], [3.239, 3.253, -1.87], [4.858, 7.846, -0.935], [4.858, 5.866, -0.935], [4.858, 2.62, -0.935], [4.858, 0.64, -0.935], [1.619, 7.846, -0.935], [1.619, 5.866, -0.935], [1.619, 2.62, -0.935], [1.619, 0.64, -0.935], [1.619, 0.008, 0.935], [1.619, 8.479, 0.935], [1.619, 5.233, 0.935], [1.619, 3.253, 0.935], [4.858, 0.008, 0.935], [4.858, 8.479, 0.935], [4.858, 5.233, 0.935], [4.858, 3.253, 0.935], [6.478, 7.846, 1.87], [6.478, 5.866, 1.87], [6.478, 2.62, 1.87], [6.478, 0.64, 1.87], [3.239, 7.846, 1.87], [3.239, 5.866, 1.87], [3.239, 2.62, 1.87], [3.239, 0.64, 1.87], [3.239, 0.008, 3.74], [3.239, 8.479, 3.74], [3.239, 5.233, 3.74], [3.239, 3.253, 3.74], [6.478, 0.008, 3.74], [6.478, 8.479, 3.74], [6.478, 5.233, 3.74], [6.478, 3.253, 3.74], [1.625, 7.857, 4.692], [1.622, 5.874, 4.662], [1.628, 2.612, 4.654], [1.626, 0.629, 4.705], [4.853, 7.848, 4.664], [4.856, 5.87, 4.645], [4.851, 2.603, 4.638], [4.85, 0.628, 4.695], [4.789, 10.459, 6.576], [1.659, 10.444, 6.581], [4.833, 5.22, 6.501], [1.635, 5.256, 6.535], [1.635, 8.472, 6.575], [4.806, 3.238, 6.495], [4.811, 8.495, 6.515], [1.667, 3.262, 6.513], [-0.048, 7.84, 7.421], [6.475, 2.608, 7.306], [3.263, 7.881, 7.568], [6.46, 0.633, 7.431], [3.226, 0.623, 7.664], [3.24, 2.595, 7.49], [6.45, 5.874, 7.384], [3.261, 5.886, 7.467], [-0.137, 8.464, 9.267], [0.013, 10.398, 9.233], [3.148, 10.504, 9.633], [3.282, 8.554, 9.436], [6.454, 3.295, 9.102], [6.5, 5.259, 9.253], [3.266, 3.222, 9.4], [3.176, 5.23, 9.318], [4.854, 8.065, 10.627], [1.554, 2.736, 10.165], [1.411, 0.794, 10.388], [4.94, 2.704, 10.243], [1.595, 5.913, 10.095], [1.558, 7.805, 10.141], [5.001, 0.686, 10.534], [4.837, 5.714, 10.327], [6.315, 10.958, 12.082], [1.237, 8.937, 12.21], [5.424, 8.371, 13.379], [0.042, 3.375, 12.043], [4.813, 5.567, 12.263], [3.332, 6.749, 13.996], [4.231, 10.618, 13.996], [6.15, 6.341, 13.294], [3.414, 3.544, 13.147], [3.338, 11.611, 16.341], [3.413, 3.901, 15.826], [3.333, 8.456, 15.925], [5.552, 2.819, 14.43], [5.508, 6.173, 15.391], [5.82, 10.14, 16.064], [1.038, 11.526, 14.483], [0.744, 8.188, 15.146], [0.906, 4.503, 15.203], [2.014, 2.927, 17.838], [2.079, 6.691, 17.69], [1.712, 10.013, 17.613], [5.471, 12.88, 16.893], [4.954, 4.951, 17.674], [5.281, 7.88, 17.427], [4.813, 10.546, 18.416], [2.835, 11.524, 19.641], [2.999, 4.95, 19.422], [3.2, 8.53, 19.235], [0.66, 11.854, 20.809], [0.7, 4.868, 20.485], [0.888, 8.238, 20.563], [4.147, 3.018, 20.739], [4.289, 6.63, 20.806], [4.242, 9.987, 21.199], [2.01, 3.415, 22.084], [2.094, 6.355, 22.045], [1.912, 9.967, 21.986], [6.202, 3.153, 23.513], [6.279, 6.601, 23.578], [6.229, 10.07, 23.597], [2.93, 11.859, 23.901], [3.067, 4.863, 23.951], [3.004, 8.309, 23.934], [5.602, 11.881, 25.309], [5.613, 4.851, 25.357], [5.697, 8.33, 25.393], [1.503, 3.108, 25.408], [1.566, 6.614, 25.476], [1.519, 10.107, 25.467]]}}], "notes_on_the_results": {"notes": ["at electron barriers under 0.37 eV the Fermi level is inside r²SCAN's own conduction band, whose electrons may hold the barrier up", "the search could add or remove atoms at the chemical potentials given, as if from a reservoir, and the interface energy includes what that gained; had the two crystals been their only source, with pure elements left over, the same cells would give 1.59 J/m², or less if those elements reacted in turn"]}, "run_times": ["structure search with the learned potential PET-MAD (195 atoms): 777 s on 16 vCPUs (AMD EPYC).", "r²SCAN relaxation in our DFT code (195 atoms): 1,039 s on 16 vCPUs (Intel Xeon).", "r²SCAN single point in our DFT code (195 atoms): 856 s on 60 vCPUs (Intel Xeon)."]}